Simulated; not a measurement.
{"subject": "A step of wet etching: the Si–As bond of SiH₂(OH)–AsH₂, attacked in water by HF₂⁻, with 3 further water molecules", "context": "The cluster is a free molecule that stands for one site of arsenic-doped silicon, with no lattice to hold it. The etchant is met in buffered and dilute HF. Clusters and etchants are crossed systematically, so this needn't be a workable etch, and one step's rate isn't a film's etch rate.", "cluster_smiles": "O[SiH2:1][AsH2:2]", "etchant_smiles": "[F-:3].F", "numbered_atoms": "1 is the centre, 2 leaves it, and 3 or an atom like it attacks. Protons on N, O, S and halogens are free to move, so the names are of the starting forms.", "total_charge": -1, "method": {"search": "A learned potential (OrbMol-v2), with a correction for the solvent that we fitted to DFT, searched at random for the complexes, intermediates and saddles, with protons passing directly or by way of the other molecules. It kept only paths on which the named etchant breaks the named bond, though a water may bind the centre too, and which leave the cluster's other bonds whole. So an attack by another of the molecules, on another bond or on a capping group may be faster. Most of that search ran on a quicker network that we taught to copy the potential, which then refined the lowest. All structures are closed shells, so no path by way of radicals, or of the solid's own electrons and holes, was searched.", "structures_and_vibrations": "B3LYP-D4 in PySCF, in a C-PCM continuum of water with SMD's radii (but at least 2 Å for metals), then converged the lowest candidates, followed each saddle downhill to both its ends by relaxations in short steps, and gave the vibrations, by differences of its forces. Its basis is def2-SVP on H to F, and def2-TZVP on heavier atoms without the main groups' f functions, with diffuse functions on N, chalcogens and halogens. Every structure, vibration and energy here is from DFT or beyond. ", "energies": "Final energies are single points by PySCF, in the def2-TZVPD basis with density fitting, in SMD's continuum of water at 25 °C, with SMD18's radii for Br and I and at least 2 Å for each metal. Elements past Kr have def2's scalar-relativistic core potentials, and there is no other relativity, no spin–orbit coupling and no counterpoise correction. The second continuum is C-PCM, with 1.2 times the van der Waals radii (1.32 Å for H, and at least 2.4 Å for metals) and no surface tensions. The values in a vacuum are on the same structures. There most ions with two or more negative charges don't bind their last electrons, which only the basis holds in. CCSD(T) is a composite estimate of its basis limit in a vacuum, with ωB97M-V's solvation energy added: Hartree–Fock in quadruple zeta, MP2's correlation extrapolated from triple and quadruple zeta (both by PySCF), and Psi4's DLPNO-CCSD(T) less its local MP2 in triple zeta, with its normal cut-offs, but for a tight one on pairs and looser ones on triples. The bases are jun-cc-pV(n+d)Z for H, B to F and Al to Cl, cc-pwCVnZ for the d block, and aug-cc-pwCVnZ less its highest diffuse shell for the heavier p block, with core potentials from Cu on. The d block's outer cores and the heavier p block's d shells are correlated, and other cores are frozen. On 14 small reactions of ours, the local approximation was 0.014 eV (0.6% of their mean size) from canonical CCSD(T) on average, and at most 0.04 eV (3%), and bound every complex a little too weakly. ωB97M-V was repeated in def2-QZVPPD, as a check of the basis. Psi4 repeated ωB97M-V as a second code, with PCMSolver's IEF-PCM on the same spheres, in the median of five tilings. It began from PySCF's orbitals in a small basis, and took from PySCF SMD's surface tensions and any core potentials' integrals.", "charges_and_bond_orders": "Charges, Wiberg's bond orders (both in intrinsic atomic orbitals) and frontier levels are ωB97M-V's in SMD. Atoms are numbered by their lines in that point's own structure, and angles are in degrees.", "free_energies": "A free energy adds to each method's energy the zero-point and thermal terms of a rigid rotor and harmonic oscillator, with Grimme's free-rotor entropy for soft modes, at 1 mol/L. Each state is the lowest arrangement that was found for it, with no symmetry number or entropy of conformers, so values are for one bond. Changes of conformer and of hydrogen bonds, the moves of protons away from an intermediate's centre or within the reactants' and products' complexes, and a metal's uptake of water are all taken to be fast.", "barriers_and_rates": "The barrier is the largest rise in free energy along the path, from the separate reactants, their complex, or any intermediate that is reached before that rise's top. B3LYP-D4, with estimated thermal terms, judges which minima off the path are so reached. But where such a minimum seemed deep enough to raise the barrier, and its way in lay within about 30 kJ/mol of that top, ωB97M-V at 25 °C settles it for all methods. Every method's barrier is along the path that is lowest by ωB97M-V, which needn't be its own lowest. Rates are Eyring's, with no tunnelling or recrossing. The continuum is that of pure water at 25 °C at every temperature, which is a rough stand-in for a hot or concentrated bath, and its own entropy is counted in the energy. Bringing molecules together costs a gas's entropy here, so a barrier from the separate reactants probably grows too fast with temperature, by roughly 15 kJ/mol in 100 K, and these rates give no reliable activation energy."}, "known_errors": "These calculations missed their check against measurements, in every method. On 31 measured rates of molecules in water, ωB97M-V's barriers are 13 kJ/mol (17%) off on average, which is over a hundredfold in rate. It orders 49 of 53 clearly different pairs of molecules' rates rightly, but its differences are about as far off as the measured ones are large. Against 19 etch rates of Si, Ge and their compounds, each taken as one site's barrier, it's 27 kJ/mol (30%) off, and orders only 16 of 21 clear pairs rightly, so it doesn't predict selectivities. Its 22 activation energies are 30 kJ/mol (51%) too low on average. No molecule tested an oxidation, fluoride's attack on Si, or any bond of Si or Ge but Si–O, and nothing tested HfO₂, ZrO₂, a low-k film or any III–V compound but AlN. In our own tests, three new searches in place of the one, with an earlier and less thorough way of following them up, moved 102 barriers by 4 kJ/mol (6%) on average, 13 of them by over 10, and by at most 26. Converging and vibrating the structures again in a triple-zeta basis on every atom moved 21 smaller cases' barriers by 1.2 kJ/mol (1.4%) on average, and by at most 4. The forces leave out the grid's response. Adding it, on a finer grid, moved 34 structures' free energies by 0.3 kJ/mol on average (0.4% of a typical barrier), and by at most 3.", "separate_reactants": {"about": "The zero of every level is the cluster alone at 1 mol/L, and the etchant together with its waters at 1 mol/L, each in the continuum. The etchant's waters are arranged as in a further search, for forms with fewer hydrogen bonds, whose softer vibrations lower the free energy. ", "cluster": {"centre": "Si2", "centre's_charge": 0.97, "centre's_neighbours": [{"atoms": "Si2–As3", "group": "AsH₂, which leaves", "length_ang": 2.373, "bond_order": 0.99, "charge": -0.09}, {"atoms": "Si2–O1", "group": "OH", "length_ang": 1.666, "bond_order": 0.74, "charge": -0.91, "hydrogen_bonds_accepted": 0, "angle_from_the_leaving_atom": 115}, {"atoms": "Si2–H5", "group": "H", "length_ang": 1.487, "bond_order": 0.89, "charge": -0.18, "angle_from_the_leaving_atom": 108}, {"atoms": "Si2–H6", "group": "H", "length_ang": 1.481, "bond_order": 0.92, "charge": -0.17, "angle_from_the_leaving_atom": 110}], "highest_filled_eV": -9.138, "lowest_empty_eV": 1.042}, "etchant_with_its_waters": {"molecules": "HF₂⁻ + 3 H₂O", "highest_filled_eV": -11.33, "imaginary_modes_counted_as_real_per_cm": ["52i"]}}, "mechanism": "associative: the centre takes a new group, and the bond breaks afterwards", "lowest_path_found": [{"point": "the reactants' complex", "molecules": "AsSiH₅O + HF₂⁻ + 3 H₂O", "free_energy_at_25_C_kJ_per_mol": {"ωB97M-V": 32.3, "PBE0-D3(BJ)": 25.9, "r²SCAN-D4": 20.9, "LC-ωPBE-D3(BJ)": 34.8, "CCSD(T)": 38.1, "ωB97M-V in C-PCM": 25.2}, "energy_without_thermal_terms_by_ωB97M-V_kJ_per_mol": -38.3, "centre": "Si2", "centre's_charge": 0.96, "centre's_neighbours": [{"atoms": "Si2–As3", "group": "AsH₂, which leaves", "length_ang": 2.375, "bond_order": 0.98, "charge": -0.1}, {"atoms": "Si2–O1", "group": "OH", "length_ang": 1.655, "bond_order": 0.76, "charge": -0.91, "hydrogen_bonds_accepted": 1, "angle_from_the_leaving_atom": 116}, {"atoms": "Si2–H10", "group": "H", "length_ang": 1.488, "bond_order": 0.9, "charge": -0.18, "angle_from_the_leaving_atom": 107}, {"atoms": "Si2–H11", "group": "H", "length_ang": 1.483, "bond_order": 0.92, "charge": -0.17, "angle_from_the_leaving_atom": 109}], "imaginary_modes_counted_as_real_per_cm": ["18i"]}, {"point": "saddle 1", "what": "Between the two ends of its descents, Si2–F4 forms.", "unstable_mode_per_cm": "49i", "that_mode_mostly_changes": ["Si2–F4"], "free_energy_at_25_C_kJ_per_mol": {"ωB97M-V": 53.6, "PBE0-D3(BJ)": 53.8, "r²SCAN-D4": 49.1, "LC-ωPBE-D3(BJ)": 56.7, "CCSD(T)": 62.4, "ωB97M-V in C-PCM": 52.2}, "energy_without_thermal_terms_by_ωB97M-V_kJ_per_mol": -14.8, "centre": "Si2", "centre's_charge": 0.99, "centre's_neighbours": [{"atoms": "Si2–As3", "group": "AsH₂, which leaves", "length_ang": 2.39, "bond_order": 0.93, "charge": -0.13}, {"atoms": "Si2–O1", "group": "OH", "length_ang": 1.72, "bond_order": 0.64, "charge": -0.95, "hydrogen_bonds_accepted": 0, "angle_from_the_leaving_atom": 102}, {"atoms": "Si2–F4", "group": "F", "length_ang": 2.214, "bond_order": 0.2, "charge": -0.65, "hydrogen_bonds_accepted": 2, "angle_from_the_leaving_atom": 82}, {"atoms": "Si2–H10", "group": "H", "length_ang": 1.477, "bond_order": 0.91, "charge": -0.18, "angle_from_the_leaving_atom": 116}, {"atoms": "Si2–H11", "group": "H", "length_ang": 1.483, "bond_order": 0.88, "charge": -0.2, "angle_from_the_leaving_atom": 118}]}, {"point": "intermediate 1", "what": "an adduct", "molecules": "AsSiH₅OF⁻ + HF + 3 H₂O", "free_energy_at_25_C_kJ_per_mol": {"ωB97M-V": 42.4, "PBE0-D3(BJ)": 41.9, "r²SCAN-D4": 37.7, "LC-ωPBE-D3(BJ)": 44.3, "CCSD(T)": 50.1, "ωB97M-V in C-PCM": 32.1}, "energy_without_thermal_terms_by_ωB97M-V_kJ_per_mol": -29.6, "centre": "Si2", "centre's_charge": 1.04, "centre's_neighbours": [{"atoms": "Si2–As3", "group": "AsH₂, which leaves", "length_ang": 2.402, "bond_order": 0.92, "charge": -0.16}, {"atoms": "Si2–O1", "group": "OH", "length_ang": 1.877, "bond_order": 0.45, "charge": -0.81, "hydrogen_bonds_accepted": 2, "angle_from_the_leaving_atom": 91}, {"atoms": "Si2–F4", "group": "F", "length_ang": 1.765, "bond_order": 0.43, "charge": -0.69, "hydrogen_bonds_accepted": 0, "angle_from_the_leaving_atom": 91}, {"atoms": "Si2–H10", "group": "H", "length_ang": 1.487, "bond_order": 0.89, "charge": -0.21, "angle_from_the_leaving_atom": 118}, {"atoms": "Si2–H11", "group": "H", "length_ang": 1.489, "bond_order": 0.88, "charge": -0.21, "angle_from_the_leaving_atom": 122}]}, {"point": "saddle 2", "what": "Between the two ends of its descents, Si2–As3 breaks and H14 moves from F5 to As3.", "unstable_mode_per_cm": "331i", "that_mode_mostly_changes": ["As3–H14", "F5–H14"], "free_energy_at_25_C_kJ_per_mol": {"ωB97M-V": 44.0, "PBE0-D3(BJ)": 42.5, "r²SCAN-D4": 33.2, "LC-ωPBE-D3(BJ)": 52.4, "CCSD(T)": 51.1, "ωB97M-V in C-PCM": 29.2}, "energy_without_thermal_terms_by_ωB97M-V_kJ_per_mol": -14.6, "centre": "Si2", "centre's_charge": 1.33, "centre's_neighbours": [{"atoms": "Si2–As3", "group": "AsH₂, which leaves", "length_ang": 2.945, "bond_order": 0.34, "charge": -0.29}, {"atoms": "Si2–O1", "group": "OH", "length_ang": 1.653, "bond_order": 0.74, "charge": -0.9, "hydrogen_bonds_accepted": 1, "angle_from_the_leaving_atom": 87}, {"atoms": "Si2–F4", "group": "F", "length_ang": 1.674, "bond_order": 0.52, "charge": -0.64, "hydrogen_bonds_accepted": 0, "angle_from_the_leaving_atom": 177}, {"atoms": "Si2–H10", "group": "H", "length_ang": 1.472, "bond_order": 0.87, "charge": -0.21, "angle_from_the_leaving_atom": 81}, {"atoms": "Si2–H11", "group": "H", "length_ang": 1.473, "bond_order": 0.86, "charge": -0.21, "angle_from_the_leaving_atom": 79}], "other_changing_bonds": [{"atoms": "As3–H14", "length_ang": 1.856, "bond_order": 0.49}, {"atoms": "F5–H14", "length_ang": 1.122, "bond_order": 0.42}]}, {"point": "the products' complex", "molecules": "SiH₃OF₂⁻ + AsH₃ + 3 H₂O", "free_energy_at_25_C_kJ_per_mol": {"ωB97M-V": -69.0, "PBE0-D3(BJ)": -49.0, "r²SCAN-D4": -63.1, "LC-ωPBE-D3(BJ)": -55.5, "CCSD(T)": -63.1, "ωB97M-V in C-PCM": -72.7}, "energy_without_thermal_terms_by_ωB97M-V_kJ_per_mol": -134.9, "centre": "Si2", "centre's_charge": 1.44, "centre's_neighbours": [{"atoms": "Si2–As3", "group": "AsH₃, which leaves", "length_ang": 4.188, "bond_order": 0, "charge": 0.11}, {"atoms": "Si2–O1", "group": "OH", "length_ang": 1.692, "bond_order": 0.68, "charge": -0.88, "hydrogen_bonds_accepted": 1}, {"atoms": "Si2–F4", "group": "F", "length_ang": 1.747, "bond_order": 0.46, "charge": -0.68, "hydrogen_bonds_accepted": 0}, {"atoms": "Si2–F5", "group": "F", "length_ang": 1.773, "bond_order": 0.42, "charge": -0.65, "hydrogen_bonds_accepted": 1}, {"atoms": "Si2–H10", "group": "H", "length_ang": 1.485, "bond_order": 0.85, "charge": -0.25}, {"atoms": "Si2–H11", "group": "H", "length_ang": 1.485, "bond_order": 0.84, "charge": -0.26}]}], "barrier": {"at_25_C_kJ_per_mol": {"ωB97M-V": 53.6, "PBE0-D3(BJ)": 53.8, "r²SCAN-D4": 49.1, "LC-ωPBE-D3(BJ)": 56.7, "CCSD(T)": 62.4, "ωB97M-V in C-PCM": 52.2}, "range_over_the_methods_kJ_per_mol": 13.3, "that_range_as_percent_of_ωB97M-V's_barrier": 25, "by_ωB97M-V_it_runs": "from the separate reactants to saddle 1", "its_parts_by_ωB97M-V_kJ_per_mol": {"energy_in_a_vacuum": -55.7, "the_continuum": 40.9, "zero_point_energy": 11.2, "thermal_enthalpy": -5.0, "minus_T_times_entropy": 62.1}, "the_same_rise_by_the_structures'_B3LYP-D4_kJ_per_mol": 60.9, "the_same_rise_in_repeats_kJ_per_mol": {"ωB97M-V/def2-QZVPPD": 55.7, "ωB97M-V by Psi4": 53.0}}, "rates": [{"celsius": 25, "barrier_by_ωB97M-V_kJ_per_mol": 53.6, "log10_of_the_rate_per_second_with_1_mol_per_L_of_etchant": {"ωB97M-V": 3.4, "PBE0-D3(BJ)": 3.4, "r²SCAN-D4": 4.2, "LC-ωPBE-D3(BJ)": 2.9, "CCSD(T)": 1.9, "ωB97M-V in C-PCM": 3.6}, "log10_of_the_dilute_rate_constant_from_the_separate_reactants_by_ωB97M-V_L_per_mol_s": 3.4}, {"celsius": 80, "barrier_by_ωB97M-V_kJ_per_mol": 64.7, "log10_of_the_rate_per_second_with_1_mol_per_L_of_etchant": {"ωB97M-V": 3.3, "PBE0-D3(BJ)": 3.3, "r²SCAN-D4": 4.0, "LC-ωPBE-D3(BJ)": 2.8, "CCSD(T)": 2.0, "ωB97M-V in C-PCM": 3.5}}], "net_reaction": {"about": "That bond's reaction with the neutral reagent, between separate molecules in the continuum with no explicit water, each at 1 mol/L but for water, which is pure. Against eight measured equilibria, ωB97M-V's net reactions are 28 kJ/mol (109%) too favourable for the four in which HF replaces a borate's OH, and 6 (47%) off on average for the rest. Against the NBS tables (Wagman et al., J. Phys. Chem. Ref. Data 11, Suppl. 2, 1982), ωB97M-V in SMD hydrates a lone HF 14 kJ/mol (43%) too weakly, and a water 4 kJ/mol (16%) too strongly, which by itself makes the side with HF too high.", "smiles": "F + O[SiH2][AsH2] >> O[SiH2]F + [AsH3]", "free_energy_at_25_C_kJ_per_mol": {"ωB97M-V": -116.6, "PBE0-D3(BJ)": -99.7, "r²SCAN-D4": -114.0, "LC-ωPBE-D3(BJ)": -107.5, "CCSD(T)": -113.5, "ωB97M-V in C-PCM": -118.5}, "energy_without_thermal_terms_by_ωB97M-V_kJ_per_mol": -109.4}, "other_saddles_or_held_points": {"about": "These are the structures' own B3LYP-D4 energies, with no thermal terms, above the reactants' complex. None is on the paths above.", "list": [{"between": ["intermediate 1", "an adduct"], "is_a_saddle": true, "energy_kJ_per_mol": 31.2, "changing_bonds_ang": ["O–Si 1.90", "O–H 1.25", "F–H 1.37", "O–H 1.17", "O–H 1.06"]}, {"between": ["the products' complex", "an intermediate with the bond broken and a new group on the centre"], "is_a_saddle": true, "energy_kJ_per_mol": 39.1, "changing_bonds_ang": ["O–H 1.21", "As–H 1.86", "F–H 1.05", "O–H 1.33"]}, {"between": ["intermediate 1", "an intermediate with the bond broken and a new group on the centre"], "is_a_saddle": true, "energy_kJ_per_mol": 41.9, "changing_bonds_ang": ["Si–As 3.05"]}]}, "starts_in_the_search": 8744, "series": ["SiH₂(OH) bound to a dopant, in which what changes is the group that leaves", "SiH₂(OH)–AsH₂ with each etchant"], "structures_ang": {"the separate cluster": ["O -0.643 0.157 1.534", "Si -0.761 0.339 -0.118", "As 1.219 -0.132 -1.340", "H -0.331 -0.695 1.877", "H -1.839 -0.531 -0.658", "H -1.136 1.759 -0.305", "H 2.106 0.590 -0.330", "H 1.386 -1.488 -0.660"], "the reactants' complex": ["O 0.685 -1.303 -0.764", "Si 1.883 -1.956 0.173", "As 2.333 -0.808 2.203", "F -1.482 1.015 1.922", "F -0.102 2.513 0.887", "O -2.111 0.729 -2.168", "O 0.478 1.411 -1.500", "O -1.794 -0.901 0.075", "H -0.246 -1.220 -0.392", "H 1.561 -3.365 0.525", "H 3.106 -1.933 -0.665", "H 2.251 0.560 1.536", "H 0.862 -0.804 2.605", "H -0.788 1.772 1.413", "H -2.693 1.494 -2.039", "H -1.196 1.071 -2.002", "H 0.316 1.840 -0.627", "H 0.699 0.482 -1.275", "H -2.057 -0.362 -0.707", "H -1.705 -0.237 0.801"], "saddle 1": ["O 1.022 -3.252 -2.025", "Si 0.459 -1.686 -1.591", "As 1.314 -1.466 0.630", "F -0.186 0.398 -1.215", "F -1.871 1.593 2.237", "O 1.674 1.952 -0.228", "O 0.333 3.292 1.820", "O -2.310 0.532 0.129", "H 0.722 -3.975 -1.454", "H 1.190 -0.956 -2.646", "H -1.009 -1.821 -1.752", "H 1.175 -2.950 0.963", "H -0.020 -1.106 1.269", "H -2.058 1.119 1.337", "H 2.273 1.324 0.205", "H 0.971 1.371 -0.625", "H -0.438 2.720 1.997", "H 0.820 2.827 1.100", "H -1.456 0.466 -0.416", "H -2.606 -0.382 0.265"], "intermediate 1": ["O -0.556 0.768 -0.554", "Si -1.760 -0.500 -1.236", "As -1.055 -2.106 0.405", "F -2.968 -1.628 -1.857", "F -0.981 3.043 -1.094", "O 2.439 0.172 1.816", "O -0.212 0.834 2.153", "O 2.143 0.242 -0.918", "H 0.392 0.579 -0.758", "H -2.839 0.448 -0.850", "H -1.119 -0.413 -2.577", "H -1.088 -3.321 -0.514", "H 0.442 -1.892 0.230", "H -0.789 2.027 -0.861", "H 2.576 -0.738 2.122", "H 1.493 0.374 2.029", "H -0.410 0.832 1.180", "H -0.690 0.062 2.493", "H 2.634 1.005 -1.257", "H 2.348 0.212 0.050"], "saddle 2": ["O -0.385 0.971 -0.652", "Si 0.221 2.325 0.075", "As 0.032 0.851 2.617", "F 0.402 3.213 -1.334", "F -0.210 -2.103 2.729", "O 0.558 -0.145 -2.975", "O 0.155 -2.667 -1.948", "O -1.153 -1.467 0.186", "H -0.639 0.137 -0.174", "H -0.728 3.210 0.770", "H 1.633 2.302 0.495", "H -1.091 1.374 3.508", "H 1.143 1.314 3.555", "H -0.082 -0.991 2.811", "H 1.496 0.080 -3.066", "H 0.255 0.341 -2.169", "H -0.432 -3.153 -2.546", "H 0.332 -1.806 -2.403", "H -0.703 -1.993 -0.517", "H -0.803 -1.797 1.039"], "the products' complex": ["O 0.219 1.192 -1.061", "Si -1.355 1.767 -0.825", "As 1.184 0.640 2.310", "F -0.782 3.409 -0.658", "F -1.932 0.098 -0.990", "O 1.232 -1.128 -2.183", "O -1.202 -1.586 0.997", "O 0.647 -3.146 -0.292", "H 0.883 2.125 2.165", "H -2.163 2.144 -2.012", "H -1.909 1.803 0.552", "H 1.980 0.824 3.597", "H 2.417 0.701 1.420", "H -1.514 -0.994 0.276", "H 1.043 -1.850 -1.544", "H 0.840 -0.322 -1.775", "H 0.892 1.886 -1.007", "H -0.611 -1.017 1.528", "H 0.186 -3.899 -0.693", "H -0.056 -2.646 0.195"]}, "run_times": ["search by a learned potential (OrbMol-v2) plus a model of solvation, 2 runs (12 to 20 atoms): 333 to 783 s each on 16 vCPUs (AMD EPYC, Intel Xeon).", "convergence of saddles, with the descents to their ends, by B3LYP-D4 in C-PCM water, in PySCF, 5 runs (20 atoms): 317 to 561 s each on 8 vCPUs (AMD EPYC).", "relaxation of the lowest candidates by B3LYP-D4 in C-PCM water, in PySCF, 4 runs (20 atoms): 264 to 322 s each on 8 vCPUs (AMD EPYC).", "vibrations by B3LYP-D4 in C-PCM water, in PySCF, 5 runs (20 atoms): 315 to 405 s each on 16 vCPUs (AMD EPYC, Intel Xeon).", "search by a learned potential (OrbMol-v2) plus a model of solvation, 4 runs (2 to 8 atoms): 11 to 99 s each on 4 vCPUs (AMD EPYC).", "relaxation of the lowest candidates by B3LYP-D4 in C-PCM water, in PySCF, 5 runs (2 to 12 atoms): 12 to 105 s each on 4 vCPUs (AMD EPYC, Intel Xeon).", "vibrations by B3LYP-D4 in C-PCM water, in PySCF, 5 runs (2 to 12 atoms): 7 to 189 s each on 4 vCPUs (AMD EPYC).", "def2-TZVPD single points in PySCF, in four functionals in SMD water, and in ωB97M-V also in C-PCM and a vacuum, 10 runs (2 to 20 atoms): 11 to 646 s each on 4 vCPUs (AMD EPYC, Intel Xeon).", "ωB97M-V/def2-QZVPPD single point in SMD water, in PySCF, 5 runs (20 atoms): 191 to 233 s each on 8 vCPUs (AMD EPYC).", "ωB97M-V/def2-QZVPPD single point in SMD water, in PySCF, 2 runs (8 to 12 atoms): 36 to 67 s each on 4 vCPUs (AMD EPYC)."]}